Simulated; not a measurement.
{"formula": "TiPd", "space_group": "Pmma", "property": "relaxed structure and ground state", "method": {"name": "vdW-DF-cx", "program": "VASP 6.6.1", "in_general": "The crystal is relaxed with density functional theory in VASP, a plane-wave PAW code, using vdW-DF-cx, a nonlocal van der Waals functional, with spin. DFT starts from a learned potential's guess (PET-MAD or PET-OMat) where that lies near the starting structure, and from the starting structure too where the guess goes far. A few collinear magnetic orders are tried wherever a moment survives, and the relaxation keeps the starting symmetry unless such an order lowers it. All this is at 0 K, for perfectly ordered crystals, without zero-point energy, spin–orbit coupling or a Hubbard U. VASP gives the energies, forces and stresses, and our own optimiser moves the atoms and the cell, with the stress corrected for the finite cutoff."}, "structure": {"cell": {"a": 4.538, "b": 2.76, "c": 4.84}, "sites": [["Ti", "2e", 0.25, 0, 0.2009], ["Pd", "2f", 0.25, 0.5, 0.6873]], "relaxed_in": "vdW-DF-cx", "starting_structure": "a calculated one from the Materials Project", "before_relaxation": {"space_group": "Pmma", "cell": {"a": 4.57, "b": 2.775, "c": 4.876}, "sites": [["Ti", "2e", 0.25, 0, 0.2025], ["Pd", "2f", 0.25, 0.5, 0.6866]]}}, "values": {"volume_Å3_per_atom": 15.15, "density_g_per_cm3": 8.45, "formation_energy_eV_per_atom": -0.564, "band_gap_eV": 0.0, "magnetic_order": "none"}, "notes_on_the_results": {"notes": ["Relaxed TiPd: space group Pmma, 4 atoms in the primitive cell, 15.15 Å³ per atom, 8.45 g/cm³", "Neighbours: Ti has 8 Pd (4 at 2.71, 2 at 2.73 and 2 at 2.84 Å) and 4 Ti (2 at 2.76 and 2 at 2.99 Å) [anticuboctahedron]. Pd has 8 Ti (4 at 2.71, 2 at 2.73 and 2 at 2.84 Å) and 4 Pd (2 at 2.76 and 2 at 2.90 Å) [anticuboctahedron].", "Formation energy: −0.564 eV per atom, from ω-Ti (space group P6/mmm; vdW-DF-cx puts this form 14 meV per atom lower than hcp Ti) and fcc Pd (space group Fm-3m).", "Magnetism: no moments. No lower state came from starting with parallel or opposed spins. The first, coarse run had moments, which died in the relaxation.", "Band gap (vdW-DF-cx): none, so it is a metal. The density of states at the Fermi level, averaged over about 0.1 eV, is 1.12 per eV per atom."]}, "run_times": {"this_calculation": ["VASP, vdW-DF-cx single point, 9 runs (light settings): from 31 s (4 atoms, 384 k-points) to 2.3 min (8 atoms, 192 k-points, spin-polarised) on 16 vCPUs, summing to 9.0 min.", "The learned potential PET-OMat, finite-difference Hessian to precondition DFT's relaxation, 3 runs (4 atoms): 8 to 10 s each on 4 vCPUs (AMD EPYC), summing to 26 s.", "VASP, vdW-DF-cx relaxation, 3 runs (4 atoms): from 2.5 min (320 k-points, spin-polarised, 4 steps) to 5.3 min (1,792 k-points, 3 steps) on 16 vCPUs (AMD EPYC), summing to 11 min.", "VASP, vdW-DF-cx single point with band energies (4 atoms, 672 k-points, bands at 320 k-points): 1.7 min on 16 vCPUs (AMD EPYC).", "Together these used 5.8 vCPU-hours."]}}